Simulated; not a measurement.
{"formula": "V0.75Sn0.25O2", "space_group": "Pmma", "property": "random alloy", "of": {"alloy": "V1-xSnxO2", "x": 0.25}, "method": {"name": "r²SCAN+U (U = 1 eV on V) on a special quasirandom cell of 48 atoms, at 0 K and without the entropy of mixing; the gap is HSE06's without spin–orbit coupling, from that cell's highest filled level to its lowest empty one", "program": "The DFT code, and icet 4.0 for the arrangement", "known_error": "In our tests on seven magnetic oxides of Ti or V, HSE06's gap was 0.9 to 2.2 eV wider than the measured one."}, "notes": ["The gap is that of one small arrangement, whose outermost levels may lie on a few atoms, so it can differ in a larger cell.", "HSE06 can hold up the moments of an open d shell, and open a false gap in a compound that is really a metal, or make a real gap far too wide.", "r²SCAN+U can choose the wrong magnetic order for an end member, or give one to a crystal that really has none.", "The cell holds only 4 Sn atoms, so it is a rough stand-in for a random alloy.", "The distances are means over each shared site's 6 nearest atoms in the structure that is given, and leave out any bond that the cell has formed since.", "Sn is spread evenly over 2 kinds of site, though real atoms may prefer one.", "The formation energy is relative to grey Sn, V's fitted energy and O₂'s fitted energy."], "caution": "Some of these results are doubtful; see the notes after them.", "structure": {"cell": {"a": 6.407, "b": 3.046, "c": 6.409}, "sites": [[{"V": 0.75, "Sn": 0.25}, "2e", 0.25, 0, 0.2393], [{"V": 0.75, "Sn": 0.25}, "2f", 0.25, 0.5, 0.7413], ["O", "2e", 0.25, 0, 0.5487], ["O", "2e", 0.25, 0, 0.9472], ["O", "4j", 0.0505, 0.5, 0.249]], "relaxed_in": "r²SCAN+U", "starting_structure": "one between the relaxed VO2 and SnO2, both begun in the structure of VO2, which is a calculated one from the Materials Project"}, "values": {"band_gap_eV": 1.98, "mixing_energy_meV_per_atom": 23.9, "interaction_parameter_eV_per_shared_site": 0.382, "formation_energy_eV_per_atom": -2.311, "net_spin_moment_μB_per_atom": 0.25, "mean_sizes_of_spin_moments_in_atomic_spheres_μB": {"V": 0.83}, "density_g_per_cm3": 5.3, "volume_Å3_per_atom": 10.42, "volume_above_vegards_law_percent": 0.3, "mean_lengths_of_the_given_structures_bonds_Å": {"V–O": 1.95, "Sn–O": 2.04}}, "ground_state": {"method": "r²SCAN+U", "program": "dft", "energy_above_hull_meV_per_atom": 24}, "notes_on_the_results": {"notes": ["The cell didn't keep the structure that is given, since the atoms of one kind of site moved 0.18 Å together, so its values are those of a distorted form.", "The cell's spins were started in the ferromagnetic order that was found for VO2, with its ions' orbitals filled as in the end members. No other start was tried, so a lower state may exist, and a real alloy's spins may be disordered. The mixing energy is taken from each end member's own lowest state, which for SnO2 has no moments.", "A U can give moments to a compound with one d electron that really has none, as it does the metal SrVO₃, and VO₂, whose ions really pair. An end member here has similarly small moments, so the alloy's values may share that doubt.", "The structure is the supercell's average, in VO2's symmetry, and the atoms lie up to 0.18 Å from its sites. A learned potential took the relaxation's first steps, and DFT finished it.", "Another structure of this formula, one from Alexandria in space group P2, lies 11 meV per atom above the crystal."]}, "run_times": {"this_property": ["r²SCAN+U single point, 25 runs: from 2 s (6 atoms, 300 k-points, light settings) to 67 s (24 atoms, 100 k-points, spin-polarised, light settings) on 4 vCPUs, summing to 8.5 min.", "r²SCAN+U single point, 8 runs (spin-polarised): from 7 s (24 atoms, 80 k-points, light settings) to 4.6 min (48 atoms, 72 k-points) on 16 vCPUs (AMD EPYC), summing to 6.5 min.", "r²SCAN+U search for the lowest filling of the orbitals, 2 runs (spin-polarised, light settings): 24 s (24 atoms, 18 k-points) and 33 s (6 atoms, 54 k-points) on 4 vCPUs (AMD EPYC).", "r²SCAN+U relaxation, 3 runs (6 atoms): from 16 s (648 k-points, 6 steps) to 26 s (300 k-points, spin-polarised, 7 steps) on 4 vCPUs (AMD EPYC), summing to 60 s.", "r²SCAN+U relaxation, 4 runs (spin-polarised): from 27 s (12 atoms, 160 k-points, 6 steps) to 7.7 min (48 atoms, 50 k-points, 4 steps) on 16 vCPUs (AMD EPYC), summing to 13 min.", "r²SCAN+U single point with band energies, 5 runs (spin-polarised): from 15 s (12 atoms, 330 k-points, bands at 197 k-points) to 11 min (48 atoms, 72 k-points, bands at 147 k-points) on 16 vCPUs (AMD EPYC), summing to 23 min.", "r²SCAN+U single point with band energies (12 atoms, 330 k-points, bands at 7 k-points, spin-polarised): 56 s on 4 vCPUs (AMD EPYC).", "The learned potential PET-MAD, first guess at the structure, which DFT may not use (24 atoms): 10 s on 4 vCPUs (Intel Xeon).", "r²SCAN single point, 4 runs: from 5 s (6 atoms, 504 k-points) to 71 s (24 atoms, 40 k-points, spin-polarised) on 4 vCPUs (AMD EPYC), summing to 2.9 min.", "r²SCAN relaxation, 2 runs (24 atoms, 36 k-points): 11 s (4 steps) and 22 s (7 steps) on 16 vCPUs (AMD EPYC).", "r²SCAN relaxation, 2 runs (24 atoms): 20 s (20 k-points, 2 steps) and 1.8 min (36 k-points, 9 steps) on 4 vCPUs (AMD EPYC).", "r²SCAN single point with band energies, 2 runs (6 atoms, 504 k-points): 5 s (bands at 3 k-points) and 8 s (bands at 93 k-points) on 4 vCPUs (AMD EPYC).", "The learned potential PET-OMat, relaxations of the shaken end members, with the choice of their supercell (48 atoms): 15 s on 4 vCPUs (Intel Xeon).", "icet and the learned potential PET-OMat, search for a special quasirandom structure, and its relaxation to start DFT from (48 atoms): 29 s on 4 vCPUs (AMD EPYC).", "r²SCAN+U relaxation, unconverged, 2 runs (48 atoms, 50 k-points, spin-polarised, 6 steps): 13 to 14 min each on 16 vCPUs (AMD EPYC).", "HSE06 single point with band energies (48 atoms, 16 k-points, bands at 3 k-points, spin-polarised): 15 min on 32 vCPUs (Intel Xeon).", "Together these used 28 vCPU-hours.", "Its runs, timed or not, include those on its pure end members."]}}